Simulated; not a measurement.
{"material": "amorphous Hf₀.₈La₀.₂O₁.₉ on Si", "family": "amorphous insulators on silicon, germanium and other cubic channels", "design": {"channel": "Si", "host": "Hf", "guest": "La", "share": 0.2, "nitrogen": 0}, "what": "band alignment of amorphous Hf₀.₈La₀.₂O₁.₉ and Si(001), as the mean of 10 stacks", "method": "A stack is periodic, with two abrupt interfaces on Si(001), and has no native oxide, interlayer, hydrogen or fixed charge. The insulator has just enough extra anions to take the electrons of the faces' cut bonds. The insulator was melted and quenched between the faces by the learned potential PET-MAD, with every mass set to 25 u, under restraints that keep the channel whole, its back bonds free of anions, the anions apart and the film unpolarised. Then r²SCAN relaxed it for up to about eight steps at one k-point, with the channel's inner planes held, and lined up the two sides by the potentials at their atoms. The insulator's edges are medians over 6 cells of the glass alone, which PET-MAD quenched and r²SCAN relaxed. They are from PBE0 with 1/ε∞ of exact exchange, in one snapshot of PET-MAD's zero-point and 300 K vibrations. The channel's edges are HSE06's at r²SCAN's lattice, with the valence edge raised as spin–orbit coupling raises r²SCAN's. The code is our DFT code, but for the channel's lattice and spin–orbit shift and the glass's ε∞, which are VASP's. The optical permittivity is from r²SCAN in VASP.", "check_against_measurements": {"summary": "This method failed its check, against internal photoemission from one group on 12 channels and photoemission from seven groups on silicon. Between channels, a change in the insulator's conduction edge over the channel's valence edge was 0.68 eV off (root mean square), where 0.5 was allowed and predicting no change gives 0.70. A change of insulator was 0.69 eV off for electrons, against 0.64, and 0.87 for holes, against 0.92. Without silica, both were about twice as far off as predicting no change. Against internal photoemission, the conduction edges of insulators other than silica lay 0.5 eV too low on silicon, on average, and 0.5 eV too high on germanium. Barriers for holes were 0.7 eV too high on average, and Al₂O₃'s and HfO₂'s on silicon 0.9 to 2.3 eV too high. Nine of the alloy channels weren't compared, SiGe among them. The channel's gap, which the barrier for electrons subtracts, is unchecked, as are the density, the permittivity and the bonds.", "properties": {}}, "caveats": ["The potential feels no long-range field, and it sets where the ions near the interface end up, and so the interface's dipole. Melting eight pairs again in r²SCAN moved their mean barriers by up to 0.7 eV, and the standard errors leave that out.", "A stack has a gap if r²SCAN gives it over 0.3 eV at its one k-point. The others are averaged in, and the mean is unsound if they are the majority.", "By our own rule, a cell is partly crystallised if its cations' strongest Bragg peak is over half a perfect crystal's. Glassy ones have 0.15 to 0.4 of it, and some lie between.", "The hybrid's gaps of these glasses can miss those of real films by about 2 eV either way. Silica's is 9.9 eV against a measured 8.9 (Afanas'ev and Stesmans, 2000)."], "against_photoemission": "This very pair wasn't compared. In the check's HfO₂ on Si, the insulator's conduction edge over the channel's valence edge is 0.65 eV below the median of 3 series of measurements (whose values span 0.1 eV), and the barrier for holes is 1.12 eV above the median of 6 series of measurements (whose values span 0.6 eV). In the check's Hf₀.₉Si₀.₁O₂ on Si, the insulator's conduction edge over the channel's valence edge is 0.25 eV below one group's measured value, and the barrier for holes is 0.63 eV above one group's measured value. This design may miss by another amount.", "percent_of_stacks_with_a_gap": 100.0, "channel_gap_ev": 1.117, "values": {"electron_barrier_ev": 1.648, "hole_barrier_ev": 3.462, "insulator_gap_ev": 6.226, "density_g_cm3": 8.178, "optical_permittivity": 4.008}, "standard_errors_of_sampling": {"electron_barrier_ev": 0.139, "hole_barrier_ev": 0.117, "insulator_gap_ev": 0.122, "density_g_cm3": 0.062, "optical_permittivity": 0.033}, "standard_deviation_between_stacks_ev": 0.309, "with_the_glass_edges_from": {"r2scan": {"electron_barrier_ev": 1.038, "hole_barrier_ev": 2.426}, "hse06": {"electron_barrier_ev": 1.439, "hole_barrier_ev": 3.115}, "dielectric_dependent_pbe0_at_rest": {"electron_barrier_ev": 1.782, "hole_barrier_ev": 3.536}}, "partly_crystallised_but_counted_with_the_rest": {"stacks": "0 of 10", "cells_of_the_glass": "0 of 6"}, "definitions": "The barrier for holes is the channel's valence edge less the insulator's, and that for electrons is the insulator's conduction edge less the channel's. By our own rule, the glass's valence edge passes over one filled level for every 20 anions, which in oxides usually puts it 0.2 to 0.7 eV under the highest, and with nitrogen can put it further. Its conduction edge passes over up to as many empty levels that are spread over fewer than ten atoms.", "run_times": ["r²SCAN and HSE06 on the channel's crystal in our DFT code (8 atoms): 26 s on 16 vCPUs (Intel Xeon).", "melt, quench and vibrations of the glass with PET-MAD, 6 runs (87 atoms): 775 to 842 s each on 4 vCPUs (Intel Xeon).", "r²SCAN relaxation of the glass in our DFT code, 6 runs (87 atoms): 113 to 552 s each on 16 vCPUs (AMD EPYC, Intel Xeon).", "levels of the glass in our DFT code, once with HSE06 and twice with dielectric-dependent PBE0, 6 runs (87 atoms): 281 to 565 s each on 16 vCPUs (AMD EPYC).", "melt and quench of the insulator on the channel with PET-MAD, 10 runs (220 atoms): 549 to 1,159 s each on 16 vCPUs (AMD EPYC).", "r²SCAN relaxation of the stack in our DFT code, 10 runs (220 atoms): 213 to 543 s each on 16 vCPUs (AMD EPYC, Intel Xeon)."]}